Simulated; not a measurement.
{"series": "The ions of Ta(OEt)ₙ, in the gas", "what_changes": "the number of OEt ligands, n", "about": "These values are gathered from the members' own records, and the series may have further members that aren't given here. A pair of members is compared in the methods that have both. The methods disagree on it if two put it in opposite orders, each by more than any stated margin, and it's otherwise too close to tell if one is within that margin. Signs are counted likewise. A percentage is null where the mean size is within the margin. Agreement between methods doesn't show that they're right.", "quantities": [{"quantity": "the vertical ionisation energy, in eV", "methods_and_checks": ["Single points in PySCF, in a triple-zeta basis with diffuse functions (quadruple zeta for CCSD(T)), on ωB97X-D3(BJ) structures, with a shared spin–orbit shift and, unless the value is vertical, zero-point energy. A member may never have been made. The check that follows covers only the members that are marked as within it. On 24 measured vertical ionisation energies of transition metals' compounds (d⁰ and d¹⁰ halides and oxides, metallocenes and two carbonyls), ωB97M-V is off by a mean of 0.22 eV (2.3%), which passes the limit of 5% that was set beforehand, as do its trends."], "members": [{"member": "Ta(OEt)", "note": "In the reference determinant of CCSD(T), Ta(OEt) is a mixture of spins (⟨S²⟩ is 2.18, against 2.00 for a pure triplet), which makes CCSD(T) and B2GP-PLYP-D3(BJ) less sure.", "ωB97M-V": 6.65, "PBE0-D3(BJ)": 6.33, "r²SCAN-D4": 6.2, "B2GP-PLYP-D3(BJ)": 6.44, "CCSD(T)": 6.63}, {"member": "Ta(OEt)2", "note": "The methods disagree on the spin of Ta(OEt)2: the quartet is lower in PBE0-D3(BJ), by up to 0.06 eV. The relaxed Ta(OEt)2 is taken as the doublet in every method.", "ωB97M-V": 6.85, "PBE0-D3(BJ)": 6.48, "r²SCAN-D4": 6.54, "B2GP-PLYP-D3(BJ)": 6.62, "CCSD(T)": 6.72}, {"member": "Ta(OEt)3", "ωB97M-V": 5.76, "PBE0-D3(BJ)": 5.55, "r²SCAN-D4": 5.44, "B2GP-PLYP-D3(BJ)": 5.61}, {"member": "Ta(OEt)4", "ωB97M-V": 6.24, "PBE0-D3(BJ)": 6.13, "r²SCAN-D4": 6.08, "B2GP-PLYP-D3(BJ)": 5.98}, {"member": "Ta(OEt)5", "ωB97M-V": 9.51, "PBE0-D3(BJ)": 8.99, "r²SCAN-D4": 8.5, "B2GP-PLYP-D3(BJ)": 9.57}], "agreement": {"margin": 0.05, "all methods": {"on_each_member's_sign": {"agree": 5, "disagree": 0}, "on_each_pair's_order": {"agree": 10, "disagree": 0}}, "PBE0-D3(BJ) against ωB97M-V": {"on_each_member's_sign": {"agree": 5, "disagree": 0}, "on_each_pair's_order": {"agree": 10, "disagree": 0}, "mean_difference": -0.306, "mean_absolute_difference_as_percent_of_the_mean_size": 4.4, "mean_absolute_difference_in_changes_between_members_as_percent_of_their_mean_size": 12.1}, "r²SCAN-D4 against ωB97M-V": {"on_each_member's_sign": {"agree": 5, "disagree": 0}, "on_each_pair's_order": {"agree": 10, "disagree": 0}, "mean_difference": -0.45, "mean_absolute_difference_as_percent_of_the_mean_size": 6.4, "mean_absolute_difference_in_changes_between_members_as_percent_of_their_mean_size": 22.7}, "B2GP-PLYP-D3(BJ) against ωB97M-V": {"on_each_member's_sign": {"agree": 5, "disagree": 0}, "on_each_pair's_order": {"agree": 10, "disagree": 0}, "mean_difference": -0.158, "mean_absolute_difference_as_percent_of_the_mean_size": 2.6, "mean_absolute_difference_in_changes_between_members_as_percent_of_their_mean_size": 8.9}, "CCSD(T) against ωB97M-V": {"on_each_member's_sign": {"agree": 2, "disagree": 0}, "on_each_pair's_order": {"agree": 1, "disagree": 0}, "mean_difference": -0.075, "mean_absolute_difference_as_percent_of_the_mean_size": 1.1, "mean_absolute_difference_in_changes_between_members_as_percent_of_their_mean_size": 55.0}}}, {"quantity": "the adiabatic ionisation energy, in eV", "methods_and_checks": ["Single points in PySCF, in a triple-zeta basis with diffuse functions (quadruple zeta for CCSD(T)), on ωB97X-D3(BJ) structures, with a shared spin–orbit shift and, unless the value is vertical, zero-point energy. A member may never have been made. Each ion has the lowest form that any start reached. Other isomers weren't searched for, and may lie lower. The check that follows covers only the members that are marked as within it. On 23 measured adiabatic ionisation energies of transition metals' compounds (small oxides, carbonyls, Cp compounds and three monofluorides), ωB97M-V is off by a mean of 0.22 eV (2.9%), which passes the limit of 5% that was set beforehand, as do its trends."], "members": [{"member": "Ta(OEt)", "note": "In the reference determinant of CCSD(T), Ta(OEt) is a mixture of spins (⟨S²⟩ is 2.18, against 2.00 for a pure triplet), which makes CCSD(T) and B2GP-PLYP-D3(BJ) less sure. The doublet of Ta(OEt)⁺ lies too close to its quartet to be sure of its spin.", "ωB97M-V": 6.56, "PBE0-D3(BJ)": 6.24, "r²SCAN-D4": 6.12, "B2GP-PLYP-D3(BJ)": 6.35, "CCSD(T)": 6.56}, {"member": "Ta(OEt)2", "note": "The methods disagree on the spin of Ta(OEt)2: the quartet is lower in PBE0-D3(BJ), by up to 0.06 eV. The relaxed Ta(OEt)2 is taken as the doublet in every method. The triplet of Ta(OEt)2⁺ lies too close to its singlet to be sure of its spin. Its own record has more doubts.", "ωB97M-V": 6.52, "PBE0-D3(BJ)": 6.3, "r²SCAN-D4": 6.34, "B2GP-PLYP-D3(BJ)": 6.45, "CCSD(T)": 6.55}, {"member": "Ta(OEt)3", "ωB97M-V": 5.63, "PBE0-D3(BJ)": 5.43, "r²SCAN-D4": 5.32, "B2GP-PLYP-D3(BJ)": 5.49}, {"member": "Ta(OEt)4", "ωB97M-V": 4.31, "PBE0-D3(BJ)": 4.24, "r²SCAN-D4": 4.28, "B2GP-PLYP-D3(BJ)": 4.1}, {"member": "Ta(OEt)5", "ωB97M-V": 8.05, "PBE0-D3(BJ)": 7.86, "r²SCAN-D4": 7.83, "B2GP-PLYP-D3(BJ)": 8.08}], "agreement": {"margin": 0.05, "all methods": {"on_each_member's_sign": {"agree": 5, "disagree": 0}, "on_each_pair's_order": {"agree": 9, "disagree": 0, "too_close_to_tell": 1}}, "PBE0-D3(BJ) against ωB97M-V": {"on_each_member's_sign": {"agree": 5, "disagree": 0}, "on_each_pair's_order": {"agree": 9, "disagree": 0, "too_close_to_tell": 1}, "mean_difference": -0.2, "mean_absolute_difference_as_percent_of_the_mean_size": 3.2, "mean_absolute_difference_in_changes_between_members_as_percent_of_their_mean_size": 6.3}, "r²SCAN-D4 against ωB97M-V": {"on_each_member's_sign": {"agree": 5, "disagree": 0}, "on_each_pair's_order": {"agree": 9, "disagree": 0, "too_close_to_tell": 1}, "mean_difference": -0.236, "mean_absolute_difference_as_percent_of_the_mean_size": 3.8, "mean_absolute_difference_in_changes_between_members_as_percent_of_their_mean_size": 11.3}, "B2GP-PLYP-D3(BJ) against ωB97M-V": {"on_each_member's_sign": {"agree": 5, "disagree": 0}, "on_each_pair's_order": {"agree": 9, "disagree": 0, "too_close_to_tell": 1}, "mean_difference": -0.12, "mean_absolute_difference_as_percent_of_the_mean_size": 2.1, "mean_absolute_difference_in_changes_between_members_as_percent_of_their_mean_size": 7.4}, "CCSD(T) against ωB97M-V": {"on_each_member's_sign": {"agree": 2, "disagree": 0}, "on_each_pair's_order": {"agree": 0, "disagree": 0, "too_close_to_tell": 1}, "mean_difference": 0.015, "mean_absolute_difference_as_percent_of_the_mean_size": 0.2, "mean_absolute_difference_in_changes_between_members_as_percent_of_their_mean_size": null}}}, {"quantity": "the adiabatic electron affinity, in eV", "methods_and_checks": ["Single points in PySCF, in a triple-zeta basis with diffuse functions (quadruple zeta for CCSD(T)), on ωB97X-D3(BJ) structures, with a shared spin–orbit shift and, unless the value is vertical, zero-point energy. A member may never have been made. Each ion has the lowest form that any start reached. Other isomers weren't searched for, and may lie lower. The check that follows covers only the members that are marked as within it. On 36 measured adiabatic electron affinities of transition metals' compounds (mostly oxides and carbonyls, with only two halides), ωB97M-V is off by a mean of 0.20 eV (9.8%), which passes the limit of 12% that was set beforehand, as do its trends."], "members": [{"member": "Ta(OEt)", "note": "In the reference determinant of CCSD(T), Ta(OEt) is a mixture of spins (⟨S²⟩ is 2.18, against 2.00 for a pure triplet), which makes CCSD(T) and B2GP-PLYP-D3(BJ) less sure.", "ωB97M-V": 0.29, "PBE0-D3(BJ)": 0.41, "r²SCAN-D4": 0.53, "B2GP-PLYP-D3(BJ)": 0.25, "CCSD(T)": 0.32}, {"member": "Ta(OEt)2", "note": "The methods disagree on the spin of Ta(OEt)2: the quartet is lower in PBE0-D3(BJ), by up to 0.06 eV. The relaxed Ta(OEt)2 is taken as the doublet in every method. The methods disagree on the spin of Ta(OEt)2⁻: the singlet is lower in r²SCAN-D4, by up to 0.07 eV. The relaxed Ta(OEt)2⁻ is taken as the triplet in every method. Its own record has more doubts.", "ωB97M-V": 0.29, "PBE0-D3(BJ)": 0.41, "r²SCAN-D4": 0.2, "B2GP-PLYP-D3(BJ)": 0.22, "CCSD(T)": 0.37}, {"member": "Ta(OEt)3", "note": "In ωB97M-V the anion lies above the neutral and a free electron, so it's at best metastable. In the reference determinant of B2GP-PLYP-D3(BJ), Ta(OEt)3⁻ is a mixture of spins (⟨S²⟩ is 1.01, against 0.75 for a pure doublet), which makes B2GP-PLYP-D3(BJ) less sure.", "ωB97M-V": -0.42, "PBE0-D3(BJ)": -0.36, "r²SCAN-D4": -0.27, "B2GP-PLYP-D3(BJ)": -0.53}, {"member": "Ta(OEt)4", "ωB97M-V": 0.78, "PBE0-D3(BJ)": 0.57, "r²SCAN-D4": 0.58, "B2GP-PLYP-D3(BJ)": 0.71}, {"member": "Ta(OEt)5", "note": "In ωB97M-V the anion lies above the neutral and a free electron, so it's at best metastable.", "ωB97M-V": -0.07, "PBE0-D3(BJ)": -0.24, "r²SCAN-D4": -0.31, "B2GP-PLYP-D3(BJ)": -0.33}], "agreement": {"margin": 0.05, "all methods": {"on_each_member's_sign": {"agree": 5, "disagree": 0}, "on_each_pair's_order": {"agree": 7, "disagree": 0, "too_close_to_tell": 3}}, "PBE0-D3(BJ) against ωB97M-V": {"on_each_member's_sign": {"agree": 5, "disagree": 0}, "on_each_pair's_order": {"agree": 9, "disagree": 0, "too_close_to_tell": 1}, "mean_difference": -0.016, "mean_absolute_difference_as_percent_of_the_mean_size": 36.8, "mean_absolute_difference_in_changes_between_members_as_percent_of_their_mean_size": 34.4}, "r²SCAN-D4 against ωB97M-V": {"on_each_member's_sign": {"agree": 5, "disagree": 0}, "on_each_pair's_order": {"agree": 7, "disagree": 0, "too_close_to_tell": 3}, "mean_difference": -0.028, "mean_absolute_difference_as_percent_of_the_mean_size": 49.7, "mean_absolute_difference_in_changes_between_members_as_percent_of_their_mean_size": 47.5}, "B2GP-PLYP-D3(BJ) against ωB97M-V": {"on_each_member's_sign": {"agree": 5, "disagree": 0}, "on_each_pair's_order": {"agree": 9, "disagree": 0, "too_close_to_tell": 1}, "mean_difference": -0.11, "mean_absolute_difference_as_percent_of_the_mean_size": 29.7, "mean_absolute_difference_in_changes_between_members_as_percent_of_their_mean_size": 17.4}, "CCSD(T) against ωB97M-V": {"on_each_member's_sign": {"agree": 2, "disagree": 0}, "on_each_pair's_order": {"agree": 0, "disagree": 0, "too_close_to_tell": 1}, "mean_difference": 0.055, "mean_absolute_difference_as_percent_of_the_mean_size": 19.0, "mean_absolute_difference_in_changes_between_members_as_percent_of_their_mean_size": null}}}, {"quantity": "the peak of the total cross section for ionisation by electrons, in Å²", "methods_and_checks": ["The binary-encounter-Bethe (BEB) model, on PySCF's Hartree–Fock orbitals with its threshold moved to DFT's ionisation energy, or on G₀W₀'s levels from ωB97X-D3(BJ). Both have core potentials beyond Ne. On 1 measured peak cross section of a transition metal's compound, BEB on Hartree–Fock's levels is off by 0.30 Å² (2.0%), but that is too few to judge."], "members": [{"member": "Ta(OEt)", "note": "In the reference determinant of CCSD(T), Ta(OEt) is a mixture of spins (⟨S²⟩ is 2.18, against 2.00 for a pure triplet), which makes CCSD(T) and B2GP-PLYP-D3(BJ) less sure.", "BEB on Hartree–Fock's levels": 12.6, "BEB on G₀W₀'s levels": 15.0}, {"member": "Ta(OEt)2", "note": "The methods disagree on the spin of Ta(OEt)2: the quartet is lower in PBE0-D3(BJ), by up to 0.06 eV. The relaxed Ta(OEt)2 is taken as the doublet in every method.", "BEB on Hartree–Fock's levels": 18.8, "BEB on G₀W₀'s levels": 21.8}, {"member": "Ta(OEt)3", "BEB on Hartree–Fock's levels": 25.8, "BEB on G₀W₀'s levels": 29.8}, {"member": "Ta(OEt)4", "BEB on Hartree–Fock's levels": 31.2, "BEB on G₀W₀'s levels": 36.7}, {"member": "Ta(OEt)5", "BEB on Hartree–Fock's levels": 38.0, "BEB on G₀W₀'s levels": 43.9}], "agreement": {"BEB on G₀W₀'s levels against BEB on Hartree–Fock's levels": {"on_each_member's_sign": {"agree": 5, "disagree": 0}, "on_each_pair's_order": {"agree": 10, "disagree": 0}, "mean_difference": 4.16, "mean_absolute_difference_as_percent_of_the_mean_size": 16.5, "mean_absolute_difference_in_changes_between_members_as_percent_of_their_mean_size": 15.0}}}, {"quantity": "the mean static electronic polarisability, in Å³", "methods_and_checks": ["ωB97M-V without its VV10 term, in PySCF, with all electrons in x2c-TZVPPall and diffuse functions. The polarisability is the electronic part alone, from the dipole in small static fields. The check that follows covers only the members that are marked as within it. On 16 measured polarisabilities (of hydrides, halides, three metallocenes and OsO4), ωB97M-V is off by a mean of 0.31 Å³ (3.6%), which passes the limit of 6% that was set beforehand, as do its trends."], "members": [{"member": "Ta(OEt)", "note": "In the reference determinant of CCSD(T), Ta(OEt) is a mixture of spins (⟨S²⟩ is 2.18, against 2.00 for a pure triplet), which makes CCSD(T) and B2GP-PLYP-D3(BJ) less sure.", "ωB97M-V": 16.6}, {"member": "Ta(OEt)2", "note": "The methods disagree on the spin of Ta(OEt)2: the quartet is lower in PBE0-D3(BJ), by up to 0.06 eV. The relaxed Ta(OEt)2 is taken as the doublet in every method.", "ωB97M-V": 18.5}, {"member": "Ta(OEt)3", "ωB97M-V": 22.5}, {"member": "Ta(OEt)4", "ωB97M-V": 24.9}, {"member": "Ta(OEt)5", "ωB97M-V": 28.7}]}]}